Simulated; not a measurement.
{"formula": "YRu2Zn2C", "space_group": "P4/mmm", "property": "Bader charges", "method": {"name": "r²SCAN, with Bader's analysis of the density", "program": "our DFT code", "known_error": "In our tests on over 100 crystals, our DFT code's and VASP's mean charges of an element differed by 0.01 e in the median, and by about 0.3 e at most, in perchlorates, where our DFT code's match a calculation with all the electrons."}, "notes": ["A Bader charge is not an oxidation state: in a salt it's usually smaller, and in an alloy it also counts how the atoms share the space.", "Our own script averages the atoms' charges, and gives any maximum of the density on a bond between two like atoms of a non-metal or metalloid to those atoms.", "Electrons between the atoms, as in an electride, count as an atom's unless the density has a maximum there."], "values": {"mean_charges_e": {"Y": 1.79, "Ru": -0.13, "Zn": -0.21, "C": -1.1}, "mean_basin_volumes_Å3": {"Y": 15.4, "Ru": 16.6, "Zn": 15.6, "C": 10.0}}, "structure": {"cell": {"a": 4.069, "c": 5.419}, "sites": [["Y", "1a", 0, 0, 0], ["Ru", "2e", 0, 0.5, 0.5], ["Zn", "2h", 0.5, 0.5, 0.2177], ["C", "1b", 0, 0, 0.5]], "relaxed_in": "r²SCAN", "starting_structure": "a calculated one from the Alexandria database"}, "ground_state": {"method": "r²SCAN", "program": "our DFT code", "energy_above_hull_meV_per_atom": 0, "magnetic_order": "none"}, "run_times": {"this_property": ["Our DFT code, r²SCAN single point with Bader charges (6 atoms, 972 k-points): 19 s on 4 vCPUs (AMD EPYC)."]}}